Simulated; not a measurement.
{"formula": "AgMgVO4", "space_group": "Pnma", "property": "point defect", "of": {"defect": "Sr on Ag's site"}, "method": {"name": "r²SCAN supercell at one k-point, searched from several starting structures in PBEsol, corrected for its size, and set against HSE06's band edges", "program": "VASP 6.6.1, with our DFT code for the band edges and the permittivity, and pydefect 0.10.1 for the correction", "known_error": "Twenty donors' levels were 0.15 eV from measured ones on average, but the seven deeper than 0.1 eV were 0.4 off and the worst 1.4; formation energies were 0.5 eV off for Schottky and Frenkel pairs, nearly all in halides, and a like calculation of neutral oxygen vacancies was 0.8 eV off."}, "notes": ["Charges from +1 to −1 were calculated, in a supercell of 112 atoms whose images lie 11.6 Å apart. There, at one mean-value k-point, away from Γ, VASP relaxed eleven defect structures with PBEsol, and then, with r²SCAN, the best at each charge that the defect held. A relaxation stops, often at its first step in the second functional, once it is predicted to gain under 4 meV more in the first or 8 meV in the second, and that gain is counted. One that runs out of steps may have up to 50 meV left. The size correction (after Kumagai and Oba) uses a static permittivity of 13 to 30 by axis.", "Each charge's spin was chosen at a k-point that splits degenerate levels, and in PBEsol unless another came close there, so a higher one may be the true one. Only the nearest neighbours are listed, so longer bonds may be left out. In such a compound of V, HSE06's gap may be too wide as well as too narrow, and the levels' depths err with it. The edges' error also passes into the formation energies of charged states, and of those with a shallow or localised carrier.", "The remaining notes are on the crystal's structure and ground state.", "r²SCAN puts Cu's and Ag's filled d levels too high, so such a compound's gap is typically 0.8 to 1.5 eV too narrow, and can close."], "caution": "Some of these results are doubtful; see the notes after them.", "values": {"host_band_gap_eV": 3.82, "stable_charges": [1, 0], "further_charges_may_be_stable": true, "transition_levels": [{"charges": "+1/0", "above_valence_band_eV": 2.62, "below_conduction_band_eV": 1.19, "kind": "electron localised at the defect"}], "formation_energy_with_fermi_level_at_valence_band_top_eV": {"+1": -0.43, "0": 2.19}, "formation_energy_with_fermi_level_in_mid_gap_eV": 1.47, "growth_for_these_energies": {"chemical_potentials_from_elements_at_0_K_eV": {"Sr": -6.95, "Ag": 0.0}, "in_equilibrium_with": ["the phases into which the crystal would decompose, in its place", "elemental Ag", "solid Ag₃VO₄ from the Materials Project", "solid Mg₃V₂O₈ from the Materials Project", "solid Mg₂V₂O₇ from the Materials Project", "solid SrMg₂V₂O₈ (structure by analogy)"]}, "unpaired_electrons": {"+1": 0, "0": 1}, "capture_of_a_carrier": {"charge_before": 0, "captures": "hole", "zero_phonon_line_eV": 2.62, "relaxation_energy_eV": 0.9, "mean_phonon_energy_meV": 72, "huang_rhys_factor": 12.5, "classical_barrier_to_nonradiative_capture_eV": 0.83, "emission_peak_if_radiative_eV": 1.73, "emission_width_at_300_K_eV": 0.64}}, "structure": {"cell": {"a": 9.408, "b": 6.705, "c": 5.315}, "sites": [["Ag", "4c", 0.1507, 0.25, 0.4973], ["Mg", "4a", 0, 0, 0], ["V", "4c", 0.3218, 0.25, 0.023], ["O", "4c", 0.1348, 0.25, 0.0584], ["O", "4c", 0.3841, 0.25, 0.7141], ["O", "8d", 0.1144, 0.5516, 0.6833]], "relaxed_in": "r²SCAN", "starting_structure": "a calculated one from the Materials Project"}, "ground_state": {"method": "r²SCAN", "program": "our DFT code", "energy_above_hull_meV_per_atom": 11, "magnetic_order": "none"}, "notes_on_the_results": {"notes": ["Aligned by the mean electrostatic potential, HSE06's valence-band top lies 0.80 eV below r²SCAN's, and its conduction-band bottom 0.44 eV above r²SCAN's, whose gap is 2.58 eV with the supercell's settings. Unless it is said below, a deep level stays put while those edges move, so its depth changes by that edge's shift.", "At the level (+1/0) the electron is localised on a single V (one with 4 O neighbours). Its energy is taken from the orbital that it fills, in the distorted cell with that orbital empty, since r²SCAN would spread it out, and moves with the conduction-band bottom from r²SCAN to HSE06.", "At a charge of +1, it has 8 O at 2.38 to 2.86 Å, where Ag had 8 O at 2.28 to 2.99 Å. At a charge of −1, with two unpaired electrons and 91% of the atoms' spin on two V, it has 9 O at 2.41 to 2.82 Å, where Ag had 7 O at 2.28 to 2.98 Å. At a charge of 0 the defect has the localised electron. 80% of its orbital is on one V. The V's 4 bonds to O, of 1.71 to 1.77 Å, lengthen by 0.07 Å.", "By these energies the crystal can't form from O₂ at 1000 K and 1 bar (−1.10 eV for O), so, of the growths that its competing phases allow, the one that needs the least of that gas is taken, whether or not it is the best. These energies put the crystal 11 meV per atom above its competing phases of other formulas, which is within the functional's error, so it is taken as level with them, which narrows the chemical potentials' range or fixes them.", "At a charge of 0 the defect can capture a hole from the valence-band top, which frees 2.62 eV. The atoms then move, by 2.5 amu^½ Å in mass-weighted distance, and give 0.90 eV to phonons, so the emission peaks at 1.73 eV. Of that relaxation, 0.28 eV is the correction for the cell's size, mostly for the ions' polarisation beyond it. The motion and its forces are only those within the cell. By the forces that set off that motion, the phonons' mean energy is 72 meV, and so the Huang–Rhys factor is 13. That makes the band 0.60 eV wide at half its height in the cold, and 0.64 eV at 300 K. The two states' parabolas cross 0.83 eV up, which is the classical barrier to capture without light. Any error in HSE06's gap passes into these energies. Stiff modes rule the phonons' mean energy, so the Huang–Rhys factor is a lower bound. The hole is taken from its band's edge, though by this method it first traps itself in this crystal, by 0.46 eV, which would lower the zero-phonon line by as much. In our tests in GaN, this method's emission peaks were 0.15 to 0.9 eV too low.", "At a charge of −1, but for the move of the conduction-band bottom to HSE06's, electrons are bound hardly more deeply than in the perfect crystal, if at all, and may lie on the host. So that charge isn't counted. By this method an electron also traps itself in the perfect crystal, by 0.63 eV, so no more than the rest of its depth binds it to the defect. Whether a charge more negative than 0 is stable isn't known, since that turns on an energy that this method can't give.", "These numbers aren't settled, and are only for information. With the Fermi level at the valence-band top, the formation energy came out at 5.74 eV at a charge of −1. Counted from the valence-band top, the runs put the level (0/−1) at 3.55 eV.", "With the Fermi level less than 0.43 eV above the valence-band top its energy is below zero, so it would form until it had pushed the Fermi level back."]}, "run_times": {"this_property": ["Our DFT code, r²SCAN single point (28 atoms, 36 k-points): 16 s on 4 vCPUs (AMD EPYC).", "Our DFT code, HSE06 single point with band energies (28 atoms, 32 k-points, bands at 3 k-points): 2.3 min on 16 vCPUs (AMD EPYC).", "Our DFT code, r²SCAN single point with band energies (28 atoms, 64 k-points, bands at 4 k-points): 22 s on 4 vCPUs (AMD EPYC).", "Our DFT code, r²SCAN DFPT Γ-point phonons, permittivity and Born charges with their ground state (28 atoms, 48 k-points, further k-points of its own for the field's response): 2.2 min on 16 vCPUs (AMD EPYC).", "pydefect, finite-size charge corrections, 19 runs: 2 to 5 s each on 4 vCPUs (AMD EPYC), summing to 59 s.", "Its runs, timed or not, include those on the perfect crystal, and any on an element, but not those behind its hull of competing phases."]}}